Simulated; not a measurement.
{"formula": "Ga2Sn2S5", "space_group": "Pna2_1", "property": "relaxed structure and ground state", "method": {"name": "BLYP", "program": "dft", "in_general": "The crystal is relaxed with density functional theory in a plane-wave PAW code, using BLYP, a GGA functional, with spin. DFT starts from a learned potential's guess (PET-MAD or PET-OMat) where that lies near the starting structure, and from the starting structure too where the guess goes far. A few collinear magnetic orders are tried wherever a moment survives, and the relaxation keeps the starting symmetry unless such an order lowers it. All this is at 0 K, for perfectly ordered crystals, without zero-point energy, spin–orbit coupling, a Hubbard U or long-range dispersion forces."}, "structure": {"cell": {"a": 13.232, "b": 6.683, "c": 11.324}, "sites": [["Ga", "4a", 0.1859, 0.1674, 0], ["Ga", "4a", 0.2317, 0.6582, 0.1606], ["Sn", "4a", 0.0204, 0.4564, 0.526], ["Sn", "4a", 0.029, 0.0345, 0.2956], ["S", "4a", 0.016, 0.1524, 0.0609], ["S", "4a", 0.065, 0.6544, 0.2342], ["S", "4a", 0.1749, 1.0058, 0.8131], ["S", "4a", 0.2107, 0.4901, 0.6334], ["S", "4a", 0.2328, 0.4967, 0.9807]], "relaxed_in": "BLYP", "starting_structure": "a measured one from the Crystallography Open Database", "before_relaxation": {"space_group": "Pna2_1", "cell": {"a": 12.41, "b": 6.22, "c": 10.88}, "sites": [["Ga", "4a", 0.1804, 0.145, 0], ["Ga", "4a", 0.2321, 0.6374, 0.1695], ["Sn", "4a", 0.0212, 0.4455, 0.527], ["Sn", "4a", 0.0452, 0.0508, 0.3004], ["S", "4a", 0.0031, 0.138, 0.0578], ["S", "4a", 0.0595, 0.6377, 0.246], ["S", "4a", 0.1711, 0.964, 0.8156], ["S", "4a", 0.2142, 0.4879, 0.6471], ["S", "4a", 0.2271, 0.4934, 0.9778]]}}, "values": {"volume_Å3_per_atom": 27.82, "density_g_per_cm3": 3.56, "formation_energy_eV_per_atom": -0.609, "band_gap_eV": 1.94, "least_direct_gap_eV": 2.05, "magnetic_order": "none"}, "measured": ["Measured at an unlisted temperature: a = 12.410 Å, b = 6.220 Å and c = 10.880 Å (Acta Crystallographica C 39, 814, 1983; COD 2020143). The relaxed volume is 19.2% larger. In the measured cell, the relaxed fractional coordinates put every atom within 0.27 Å of its measured place. One Ga atom's 4 nearest S in the measured crystal lie at a mean of 2.28 Å, and in the relaxed one the same atoms lie at a mean of 2.35 Å. One Sn atom's 4 nearest S in the measured crystal lie at a mean of 2.79 Å, and in the relaxed one the same atoms lie at a mean of 2.87 Å. Either the calculation or the measurement may be at fault, since published coordinates are often much less sure than the cell."], "notes_on_the_results": {"notes": ["Relaxed Ga₂Sn₂S₅: space group Pna2_1, 36 atoms in the primitive cell, 27.82 Å³ per atom, 3.56 g/cm³", "Neighbours: Ga1 and Ga2 have 4 S at 2.30 to 2.38 Å [GaS₄ tetrahedron, angles 101 to 116°]. Sn1 has 3 S (1 at 2.69, 1 at 2.72 and 1 at 2.81 Å) [SnS₃ trigonal pyramid]. Sn2 has 4 S (3 at 2.68 to 2.78 and 1 at 3.31 Å) [SnS₄, all to one side, with angles of 74 to 165°; 1 more S at 3.79 Å]. S1 has 1 Ga at 2.35 Å and 3 Sn (1 at 2.69, 1 at 2.78 and 1 at 3.31 Å). S2 has 1 Ga at 2.36 Å and 2 Sn at 2.68 and 2.72 Å. S3 and S4 have 2 Ga at 2.36 to 2.38 Å (112 to 115° apart) and 1 Sn at 2.72 to 2.81 Å. S5 has 2 Ga at 2.30 and 2.31 Å (111° apart). The shortest Ga–Sn distance is 3.72 Å, Ga–Ga 3.80 Å and Sn–Sn 3.84 Å.", "Formation energy: −0.609 eV per atom, from α-Ga (space group Cmce), grey Sn (space group Fd-3m) and orthorhombic S₈ (space group Fddd).", "Magnetism: no moments survive from a start with parallel spins.", "Band gap (BLYP): 1.94 eV, indirect, from Γ to a point near k = (0.42, 0.34, 0.06). The least direct gap is 2.05 eV, at Γ. Here k is in the reciprocal axes of the conventional cell."]}, "run_times": {"this_calculation": ["The learned potential PET-MAD, first guess at the structure, which DFT may not use (36 atoms): 17 s on 4 vCPUs (AMD EPYC).", "BLYP single point (36 atoms, 12 k-points, spin-polarised): 95 s on 4 vCPUs (Intel Xeon).", "BLYP single point (36 atoms, 54 k-points): 21 s on 16 vCPUs (AMD EPYC).", "BLYP relaxation (36 atoms, 12 k-points, 8 steps): 22 s on 16 vCPUs (AMD EPYC).", "BLYP single point with band energies, 3 runs (36 atoms, 12 k-points): from 16 s (bands at 18 k-points) to 27 s (bands at 28 k-points) on 16 vCPUs, summing to 63 s.", "Together these used 36 vCPU-minutes."]}}